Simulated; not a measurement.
{"formula": "MnPt2Al8", "space_group": "Immm", "property": "orbital make-up of the electronic states", "method": {"name": "r²SCAN, with Löwdin's projections of the states", "program": "our DFT code", "known_error": "In our tests on 61 crystals, our DFT code and VASP agreed within 0.05 eV on a centre and 1 point on a share nine times in ten, but another choice of orbitals often changes a share by 10 to 60% of itself, and typically moves a centre by 0.1 eV, or by 0.3 for an early metal's d and 0.7 for a metal's p."}, "notes": ["Our DFT code projects the states on free atoms' orbitals, made orthogonal by Löwdin's method, and our own script averages over energy, so counts and shares are approximate.", "A shell's centre is the mean energy of the middle 80% of its filled states, over all its element's atoms, and its marks are the means around their 10% and 90% points. Its count includes its share of the bonds, so a formally empty shell has one too.", "Energies are from the Fermi level, and states are counted down to −12 eV, or −17 for Al 3p. A shell may have gaps between its marks, so its centre is a mean and needn't be a level. Weight in a distant band can pull a mark far out, and the centre too.", "Densities of states are of both spins, and are converged to about 5%, except beside narrow peaks and in dips. Those at the Fermi level are averaged over about 0.1 eV, so beside a steep edge they take in its tail.", "The rest of the states lies in shells that aren't named, such as most elements' outer s, or in no orbital, as between the atoms. Most metals' empty p shells aren't projected on, so their neighbours' counts and shares take in part of that weight.", "These states are calculated without spin–orbit coupling, which would split Pt 5d.", "The remaining notes are on the crystal's structure and ground state.", "r²SCAN can give a metal moments that are too large, or that the real one lacks, and can choose the wrong order."], "caution": "The crystal's structure or ground state is in some doubt; see the notes after the results.", "structure": {"cell": {"a": 3.998, "b": 7.242, "c": 11.546}, "sites": [["Mn", "2a", 0, 0, 0], ["Pt", "4i", 0, 0, 0.3119], ["Al", "4h", 0, 0.2046, 0.5], ["Al", "4j", 0.5, 0, 0.1495], ["Al", "8l", 0, 0.2723, 0.158]], "relaxed_in": "r²SCAN", "starting_structure": "a calculated one from the Alexandria database"}, "values": {"filled_shells": {"Mn 3d": {"electrons_per_atom": 5.9, "centre_eV": -2.71, "lower_mark_eV": -4.4, "upper_mark_eV": -1.0}, "Pt 5d": {"electrons_per_atom": 9.0, "centre_eV": -5.17, "lower_mark_eV": -6.9, "upper_mark_eV": -3.1}, "Al 3p": {"electrons_per_atom": 2.2, "centre_eV": -4.83, "lower_mark_eV": -9.2, "upper_mark_eV": -1.2}}, "states_at_the_fermi_level_per_eV_per_atom": 0.29, "mean_states_per_eV_per_atom_in_ranges_from_the_fermi_level": {"−1.5 to 0 eV": 0.28, "−0.3 to 0 eV": 0.21, "0 to 0.3 eV": 0.37, "0 to 1.5 eV": 0.45}, "shares_at_the_fermi_level_percent": {"Al 3p": 52, "Mn 3d": 15, "Pt 5d": 10, "the rest": 23}, "states_at_the_fermi_level_per_eV_per_atom_of_its_element": {"Mn 3d": 0.48, "Pt 5d": 0.16, "Al 3p": 0.21}}, "ground_state": {"method": "r²SCAN", "program": "our DFT code", "energy_above_hull_meV_per_atom": 77, "magnetic_order": "antiferromagnetic"}, "notes_on_the_results": {"notes": ["Within 1.5 eV of the Fermi level the density of states, per eV and atom and averaged over about 0.1 eV, is highest (0.64) at +1.20 eV. Within 1.5 eV of the Fermi level it is lowest (0.17) at −0.25 eV.", "The remaining notes are on the crystal's structure and ground state.", "In its magnetic order, a distortion strains the crystal by up to 0.3%, which is averaged out in the structure that is given."]}, "run_times": {"this_property": ["Our DFT code, r²SCAN single point with density of states (22 atoms, 180 k-points, 1,089-point k-mesh for the density of states, spin-polarised): 2.3 min on 16 vCPUs (Intel Xeon)."]}}